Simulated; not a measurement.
{"series": "Al(acac)* (acac is acetylacetonate, C5H7O2), on the clean faces of conductors", "what_changes": "the face", "about": "These values are gathered from the members' own records, and the series may have further members that aren't given here. A pair of members is compared in the methods that have both. The methods disagree on it if two put it in opposite orders, each by more than any stated margin, and it's otherwise too close to tell if one is within that margin. Signs are counted likewise. A percentage is null where the mean size is within the margin. Agreement between methods doesn't show that they're right.", "quantities": [{"quantity": "the energy of Al(solid) + 5 CH4(g) + 2 H2O(g) → Al(acac)* + 8.5 H2(g), in eV", "methods_and_checks": ["Plane-wave PAW DFT. rev-vdW-DF2 made the structures and vibrations, from starts that learned potentials proposed, and r²SCAN+rVV10, optB88-vdW and RPBE are single points on those structures. optB88-vdW is close kin to rev-vdW-DF2, so their agreement shows little, and RPBE has no dispersion, so it binds large fragments too weakly. A star marks what is adsorbed. Each fragment is alone in its cell on a clean face, where a film that grows is crowded and rough. Energies are electronic, with no zero-point energy unless they say so. Against 9 binding energies of H, O and small molecules on Ru, Rh and Ir, derived from measurements, the mean absolute error was 0.33 eV (29% of the mean size) in rev-vdW-DF2, 0.49 (43%) in r²SCAN+rVV10, 0.33 (29%) in optB88-vdW and 0.29 (25%) in RPBE. In rev-vdW-DF2, all of them were too strong. RPBE's error is mostly that of NH₃ and two alkanes, which it binds too weakly or not at all. In rev-vdW-DF2, 7 differences between them of over 0.2 eV (0.61 on average) were 25% off, and 100% had the right sign. So rev-vdW-DF2 missed our pass mark (0.2 eV and 25%, with differences under 50% off and 85% right in sign). Trends between faces are barely tested. No measured case had a halogen, a precursor or a large ligand, or was on Mo or a compound. In all 26 whole reactions that were checked against tabulated enthalpies (of metal halides, carbonyls and RuO₄), all four methods put the way from the gaseous precursor to the film too far uphill, by a mean 1.6 to 1.9 eV a molecule (47% to 57% of the mean size). Their spread doesn't show this error, and how it's shared among the steps is unknown."], "members": [{"member": "Al₃Sc(111)", "rev-vdW-DF2": 3.05, "r²SCAN+rVV10": 3.65, "optB88-vdW": 2.74, "RPBE": 4.7}, {"member": "Co(0001)", "rev-vdW-DF2": 2.4, "r²SCAN+rVV10": 2.97, "optB88-vdW": 2.06, "RPBE": 4.25}, {"member": "CoAl(110)", "rev-vdW-DF2": 2.04, "r²SCAN+rVV10": 2.51, "optB88-vdW": 1.75, "RPBE": 3.67}, {"member": "Cu(111)", "rev-vdW-DF2": 2.94, "r²SCAN+rVV10": 3.42, "optB88-vdW": 2.57, "RPBE": 4.71}, {"member": "Ir(111)", "rev-vdW-DF2": 1.46, "r²SCAN+rVV10": 1.8, "optB88-vdW": 1.12, "RPBE": 3.3}, {"member": "IrAl(110)", "rev-vdW-DF2": 1.58, "r²SCAN+rVV10": 1.95, "optB88-vdW": 1.29, "RPBE": 3.2}, {"member": "Mo(110)", "rev-vdW-DF2": 1.48, "r²SCAN+rVV10": 1.88, "optB88-vdW": 1.36, "RPBE": 4.44}, {"member": "Mo(111)", "rev-vdW-DF2": 0.99, "r²SCAN+rVV10": 1.31, "optB88-vdW": 0.85, "RPBE": 3.57}, {"member": "Mo(321)", "rev-vdW-DF2": 0.77, "r²SCAN+rVV10": 1.08, "optB88-vdW": 0.56, "RPBE": 3.14}, {"member": "Ni(111)", "rev-vdW-DF2": 2.14, "r²SCAN+rVV10": 2.83, "optB88-vdW": 1.78, "RPBE": 4.02}, {"member": "NiAl(100)", "rev-vdW-DF2": 1.87, "r²SCAN+rVV10": 2.41, "optB88-vdW": 1.51, "RPBE": 4.33}, {"member": "NiAl(110)", "rev-vdW-DF2": 2.69, "r²SCAN+rVV10": 3.14, "optB88-vdW": 2.39, "RPBE": 4.3}, {"member": "Ni₂Al₃(10-11)", "rev-vdW-DF2": 2.35, "r²SCAN+rVV10": 3.07, "optB88-vdW": 1.93, "RPBE": 4.69}, {"member": "Pt(111)", "rev-vdW-DF2": 1.1, "r²SCAN+rVV10": 1.44, "optB88-vdW": 0.74, "RPBE": 2.99}, {"member": "Rh(100)", "rev-vdW-DF2": 1.4, "r²SCAN+rVV10": 1.57, "optB88-vdW": 1.22, "RPBE": 4.25}, {"member": "Rh(111)", "rev-vdW-DF2": 1.77, "r²SCAN+rVV10": 2.21, "optB88-vdW": 1.42, "RPBE": 3.68}, {"member": "Rh(211)", "rev-vdW-DF2": 0.66, "r²SCAN+rVV10": 0.89, "optB88-vdW": 0.47, "RPBE": 3.26}, {"member": "RhAl(110)", "rev-vdW-DF2": 1.95, "r²SCAN+rVV10": 2.41, "optB88-vdW": 1.65, "RPBE": 3.57}, {"member": "Ru(0001)", "rev-vdW-DF2": 1.83, "r²SCAN+rVV10": 2.15, "optB88-vdW": 1.65, "RPBE": 4.87}, {"member": "Ru(10-11)", "rev-vdW-DF2": 1.35, "r²SCAN+rVV10": 1.66, "optB88-vdW": 1.14, "RPBE": 4.26}, {"member": "Ru(10-15)", "rev-vdW-DF2": 0.63, "r²SCAN+rVV10": 0.9, "optB88-vdW": 0.47, "RPBE": 3.22}, {"member": "RuAl(100)", "rev-vdW-DF2": 2.6, "r²SCAN+rVV10": 3.57, "optB88-vdW": 2.17, "RPBE": 4.91}, {"member": "RuAl(110)", "rev-vdW-DF2": 2.05, "r²SCAN+rVV10": 2.54, "optB88-vdW": 1.75, "RPBE": 3.72}, {"member": "η₂-CuAl(001)", "rev-vdW-DF2": 2.57, "r²SCAN+rVV10": 3.29, "optB88-vdW": 2.12, "RPBE": 4.95}, {"member": "θ-CuAl₂(001)", "note": "It moves an atom of the slab by 0.81 Å, so it doesn't simply lie on the face as that was cut.", "rev-vdW-DF2": 3.0, "r²SCAN+rVV10": 3.68, "optB88-vdW": 2.53, "RPBE": 5.29}, {"member": "θ-CuAl₂(101)", "rev-vdW-DF2": 3.26, "r²SCAN+rVV10": 3.72, "optB88-vdW": 2.96, "RPBE": 5.36}], "agreement": {"margin": 0.05, "all methods but RPBE": {"on_each_member's_sign": {"agree": 26, "disagree": 0}, "on_each_pair's_order": {"agree": 303, "disagree": 10, "too_close_to_tell": 12}}, "all methods": {"on_each_member's_sign": {"agree": 26, "disagree": 0}, "on_each_pair's_order": {"agree": 242, "disagree": 60, "too_close_to_tell": 23}}, "r²SCAN+rVV10 against rev-vdW-DF2": {"on_each_member's_sign": {"agree": 26, "disagree": 0}, "on_each_pair's_order": {"agree": 311, "disagree": 4, "too_close_to_tell": 10}, "mean_difference": 0.466, "mean_absolute_difference_as_percent_of_the_mean_size": 24.3, "mean_absolute_difference_in_changes_between_members_as_percent_of_their_mean_size": 22.9}, "optB88-vdW against rev-vdW-DF2": {"on_each_member's_sign": {"agree": 26, "disagree": 0}, "on_each_pair's_order": {"agree": 309, "disagree": 3, "too_close_to_tell": 13}, "mean_difference": -0.297, "mean_absolute_difference_as_percent_of_the_mean_size": 15.5, "mean_absolute_difference_in_changes_between_members_as_percent_of_their_mean_size": 12.6}, "RPBE against rev-vdW-DF2": {"on_each_member's_sign": {"agree": 26, "disagree": 0}, "on_each_pair's_order": {"agree": 247, "disagree": 55, "too_close_to_tell": 23}, "mean_difference": 2.18, "mean_absolute_difference_as_percent_of_the_mean_size": 113.6, "mean_absolute_difference_in_changes_between_members_as_percent_of_their_mean_size": 60.7}}}]}